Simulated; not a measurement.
{"formula": "ScZr2N3", "space_group": "Immm", "property": "band gap", "method": {"name": "HSE06, without phonons or spin–orbit coupling", "program": "dft", "known_error": "In our tests HSE06 closed several narrow gaps, of up to 0.3 eV, and an optical one of 0.75 eV. A zero can also be false where the real crystal has a lower symmetry."}, "notes": ["The calculation keeps the crystal's symmetry, so it could miss a gap that needs orbitals or charges to order, or atoms to pair."], "structure": {"cell": {"a": 3.218, "b": 4.55, "c": 9.681}, "sites": [["Sc", "2a", 0, 0, 0], ["Zr", "4i", 0, 0, 0.3356], ["N", "2d", 0.5, 0, 0.5], ["N", "4j", 0.5, 0, 0.1644]], "relaxed_in": "r²SCAN", "starting_structure": "a calculated one from the Alexandria database"}, "values": {"band_gap_eV": 0.0}, "ground_state": {"method": "r²SCAN", "program": "dft", "energy_above_hull_meV_per_atom": 2, "band_gap_eV": 0.0, "magnetic_order": "none"}, "run_times": {"this_property": ["HSE06 single point with band energies (6 atoms, 243 k-points, bands at 8 k-points): 74 s on 16 vCPUs (AMD EPYC)."]}}